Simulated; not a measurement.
{"formula": "CaLa", "space_group": "P-3m1", "property": "orbital make-up of the electronic states", "method": {"name": "r²SCAN, with Löwdin's projections of the states", "program": "our DFT code", "known_error": "In our tests on 61 crystals, our DFT code and VASP agreed within 0.05 eV on a centre and 1 point on a share nine times in ten, but another choice of orbitals often changes a share by 10 to 60% of itself, and typically moves a centre by 0.1 eV, or by 0.3 for an early metal's d and 0.7 for a metal's p."}, "notes": ["Our DFT code projects the states on free atoms' orbitals, made orthogonal by Löwdin's method, and our own script averages over energy, so counts and shares are approximate.", "A shell's centre is the mean energy of the middle 80% of its filled states, over all its element's atoms, and its marks are the means around their 10% and 90% points. Its count includes its share of the bonds, so a formally empty shell has one too.", "Energies are from the Fermi level, and states are counted down to −12 eV, or −17 for La 5d. A shell may have gaps between its marks, so its centre is a mean and needn't be a level. Weight in a distant band can pull a mark far out, and the centre too.", "Densities of states are of both spins, and are converged to about 5%, except beside narrow peaks and in dips. Those at the Fermi level are averaged over about 0.1 eV, so beside a steep edge they take in its tail.", "The rest of the states lies in shells that aren't named, such as most elements' outer s, or in no orbital, as between the atoms. Most metals' empty p shells aren't projected on, so their neighbours' counts and shares take in part of that weight.", "The empty d shell of Ca is projected on for the shares, and not for the counts.", "The d shells of Ca and La are wide enough to take in part of the neighbours' states, so their weight in the filled states and at the Fermi level can be too high.", "The f shell of La is empty in the free atom, so its count is mixed in from other states, and its weight in the filled states and at the Fermi level depends much on the projection.", "The remaining notes are on the crystal's structure and ground state.", "r²SCAN can give a metal moments that are too large, or that the real one lacks, and can choose the wrong order."], "structure": {"cell": {"a": 3.865, "c": 12.723}, "sites": [["Ca", "2d", "1/3", "2/3", 0.129], ["La", "2d", "1/3", "2/3", 0.6173]], "relaxed_in": "r²SCAN", "starting_structure": "a calculated one from the Alexandria database"}, "values": {"filled_shells": {"La 5d": {"electrons_per_atom": 2.4, "centre_eV": -0.89, "lower_mark_eV": -1.6, "upper_mark_eV": -0.2}, "La 4f": {"electrons_per_atom": 0.1, "centre_eV": -0.67, "lower_mark_eV": -1.4, "upper_mark_eV": -0.1}}, "states_at_the_fermi_level_per_eV_per_atom": 0.84, "mean_states_per_eV_per_atom_in_ranges_from_the_fermi_level": {"−1.5 to 0 eV": 1.18, "−0.3 to 0 eV": 0.85, "0 to 0.3 eV": 1.01, "0 to 1.5 eV": 1.66}, "shares_at_the_fermi_level_percent": {"La 5d": 55, "Ca 3d": 21, "La 4f": 6, "the rest": 18}, "states_at_the_fermi_level_per_eV_per_atom_of_its_element": {"Ca 3d": 0.35, "La 5d": 0.93, "La 4f": 0.097}}, "ground_state": {"method": "r²SCAN", "program": "our DFT code", "energy_above_hull_meV_per_atom": 8, "magnetic_order": "ferromagnetic"}, "notes_on_the_results": {"notes": ["Within 1.5 eV of the Fermi level the density of states, per eV and atom and averaged over about 0.1 eV, is highest (2.97) at the upper end of that range. Within 1.5 eV of the Fermi level it is lowest (0.82) at −0.15 eV."]}, "run_times": {"this_property": ["Our DFT code, r²SCAN single point with density of states, 8 runs (4 atoms, 2,400-point k-mesh for the density of states, spin-polarised): from 22 s (363 k-points) to 5.8 min (1,280 k-points) on 16 vCPUs, summing to 14 min.", "Of these, the runs added for the analysis of the shells (methods run: r²SCAN) used 2.6 vCPU-hours.", "Of these, the runs added for the analysis of the Fermi level (methods run: r²SCAN) used 72 vCPU-minutes.", "A calculation may also rest on runs that weren't added for it."]}}